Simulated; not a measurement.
{"formula": "AgZnInTe3", "space_group": "Cm", "property": "surface energy and band edges", "of": {"face": "(0 0 1)", "terminations": ["half a plane of Ag, with Te at 1.43 Å beneath it as cut", "half a plane of Ag, with Te at 0.36 Å beneath it as cut"]}, "method": {"name": "r²SCAN+rVV10 on a slab", "program": "dft"}, "notes": ["The cut leaves half of one plane on each side, and a face that ends in a whole plane can have very different values.", "The cut breaks 6.1 Ag–Te (2.75 to 2.79 Å) and 3.0 Zn–Te (2.67 Å) bonds per nm², for the two new faces together.", "The slab's two sides differ, so its energy and stress are their means, and any pair of numbers is in the order of the terminations.", "The slab is bare and stoichiometric. A learned potential (PET-OMat) chose its cut.", "The values leave out spin–orbit coupling.", "The remaining notes are on the crystal's structure and ground state.", "r²SCAN+rVV10 puts Cu's and Ag's filled d levels too high, so such a compound's gap is typically 0.6 to 1.1 eV too narrow, and can close.", "With spin–orbit coupling a gap in r²SCAN+rVV10 is usually too narrow, so it needn't be nearer the real one than the gap without."], "caution": "Some of these results are doubtful; see the notes after them.", "values": {"mean_surface_energy_J_per_m2": null, "ionisation_energy_eV": null, "electron_affinity_eV": null}, "structure": {"cell": {"a": 14.823, "b": 4.45, "c": 6.367, "beta": 115.52}, "sites": [["Ag", "2a", 0, 0, 0], ["Zn", "2a", 0.3389, 0, 0.3382], ["In", "2a", 0.6688, 0, 0.6552], ["Te", "2a", 0.1746, 0, 0.9364], ["Te", "2a", 0.4945, 0, 0.2489], ["Te", "2a", 0.8377, 0, 0.5656]], "relaxed_in": "r²SCAN+rVV10", "starting_structure": "a calculated one, made by putting other elements into a structure from the Materials Project or the Crystallography Open Database and relaxing it with the learned potential PET-OMat", "slab": {"atoms": 48, "thickness_A": 23.0, "surface_cell": {"a": 7.74, "b": 8.9, "gamma": 106.7}}}, "ground_state": {"method": "r²SCAN+rVV10", "program": "dft", "energy_above_hull_meV_per_atom": 14, "magnetic_order": "none"}, "notes_on_the_results": {"notes": ["Those differ slightly, which adds to the error of any difference between the runs, and can by itself fail a check.", "As cut, the slab seems to have an electric field inside, from a polar cut or from charge that passes between its sides, and it wasn't relaxed. Another termination of this face needn't have one. Such a field tilts a slab's levels, and makes its energy depend on its thickness. So its figures are unreliable, and none is given as a value."], "on_the_method": {"known_error": "None applies, since it gives no value."}}, "run_times": {"this_property": ["The learned potential PET-OMat, first guess at the structure, which DFT may not use (6 atoms): 8 s on 4 vCPUs (Intel Xeon).", "The learned potential PET-OMat, screening and relaxations of candidate slabs, 5 runs (at most 128 atoms): from 35 s (1 face) to 3.0 min (15 faces) on 16 vCPUs, summing to 5.8 min.", "r²SCAN+rVV10 relaxation in a fixed cell (30 atoms, 8 k-points, cell with vacuum, 6 steps): 2.4 min on 4 vCPUs (Intel Xeon 6975P-C).", "r²SCAN+rVV10 relaxation in a fixed cell (48 atoms, 8 k-points, cell with vacuum, 6 steps): 66 s on 16 vCPUs (AMD EPYC).", "r²SCAN+rVV10 single point, 4 runs: from 13 s (6 atoms, 240 k-points) to 70 s (48 atoms, 15 k-points, cell with vacuum) on 16 vCPUs, summing to 2.6 min.", "r²SCAN+rVV10 single point, 9 runs: from 28 s (6 atoms, 168 k-points) to 5.5 min (6 atoms, 1,092 k-points) on 4 vCPUs, summing to 16 min.", "r²SCAN+rVV10 single point, 5 runs: from 4 s (18 atoms, 117 k-points, cell with vacuum) to 11 s (48 atoms, 49 k-points, cell with vacuum) on one H100 GPU, summing to 32 s.", "r²SCAN+rVV10 single point with band energies, 2 runs (48 atoms, bands at 17 k-points, cell with vacuum): 1.9 min (12 k-points) and 2.2 min (15 k-points) on 16 vCPUs (AMD EPYC).", "HSE06 single point with band energies (6 atoms, 72 k-points, bands at 1 k-point): 19 s on 16 vCPUs (AMD EPYC).", "HSE06 single point, 2 runs: 37 s (6 atoms, 72 k-points) and 16 min (30 atoms, 6 k-points, cell with vacuum) on 16 vCPUs (AMD EPYC).", "r²SCAN+rVV10 single point with band energies, 2 runs (6 atoms, bands at 1 k-point): 8 s (72 k-points) and 13 s (135 k-points) on 4 vCPUs.", "r²SCAN+rVV10 single point, 12 runs: from 13 s (12 atoms, 96 k-points) to 4.0 min (48 atoms, 49 k-points, cell with vacuum) on 16 vCPUs (AMD EPYC), summing to 16 min.", "r²SCAN+rVV10 single point (6 atoms, 168 k-points): 27 s on 4 vCPUs (AMD EPYC).", "r²SCAN+rVV10 relaxation in a fixed cell, 2 runs (9 k-points, cell with vacuum, 6 steps): 52 s (30 atoms) and 2.0 min (48 atoms) on 16 vCPUs (AMD EPYC).", "HSE06 single point (30 atoms, 6 k-points, cell with vacuum): 2.5 min on 16 vCPUs (AMD EPYC).", "Together these used 15 vCPU-hours and 32 s of an H100.", "These runs were for 8 cuts of its faces together."]}}